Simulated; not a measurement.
{"formula": "Cu3VSe4", "space_group": "P-43m", "property": "point defect", "of": {"defect": "N on Se's site"}, "method": {"name": "HSE06 supercell at one k-point, with the atoms held where r²SCAN left them after a search in PBEsol, and corrected for its size", "program": "VASP 6.6.1, with our DFT code for the band gap and the permittivities, and pydefect 0.10.1 for the correction", "known_error": "Only two deep acceptors' levels were checked, which were 0.06 and 0.13 eV deeper than measured."}, "notes": ["Each charge's spin was chosen at a k-point that splits degenerate levels, and in PBEsol unless another came close there, so a higher one may be the true one. Only the nearest neighbours are listed, so longer bonds may be left out.", "The remaining notes are on the crystal's structure and ground state.", "r²SCAN puts Cu's and Ag's filled d levels too high, so such a compound's gap is typically 0.6 to 1.1 eV too narrow, and can close."], "caution": "Some of these results are doubtful; see the notes after them.", "values": {"host_band_gap_eV": 1.73, "stable_charges": null, "transition_levels": [{"charges": "+1/0", "above_valence_band_eV": null, "below_conduction_band_eV": null}, {"charges": "0/-1", "above_valence_band_eV": 0.46, "below_conduction_band_eV": 1.27}]}, "structure": {"cell": {"a": 5.582}, "sites": [["Cu", "3c", 0, 0.5, 0.5], ["V", "1b", 0.5, 0.5, 0.5], ["Se", "4e", 0.2573, 0.2573, 0.2573]], "relaxed_in": "r²SCAN", "starting_structure": "a calculated one from the Materials Project"}, "ground_state": {"method": "r²SCAN", "program": "our DFT code", "energy_above_hull_meV_per_atom": 0, "magnetic_order": "none"}, "notes_on_the_results": {"notes": ["Charges from +3 to −1 were calculated, in a supercell of 48 atoms whose images lie 9.7 Å apart. There, at one mean-value k-point, away from Γ, VASP relaxed 15 defect structures with PBEsol, and then, with r²SCAN, the best at each charge that the defect held. A relaxation stops, often at its first step in the second functional, once it is predicted to gain under 4 meV more in the first or 8 meV in the second, and that gain is counted. One that runs out of steps may have up to 50 meV left. The size correction (after Kumagai and Oba) uses a static permittivity of 8.1.", "VASP then ran HSE06 on three of the defect's structures and on the perfect cell, with the atoms held. Those are the states that were stable in r²SCAN or might become so, and the hybrid hasn't tested any other charge. The valence-band top is the perfect cell's highest level, moved by r²SCAN's step from its k-point to the true top, and the gap of 1.7 eV is HSE06's by our DFT code.", "A carrier is widely spread in the hybrid. In so small a cell its exchange with itself and the size correction then make its level too deep, so that isn't settled.", "As the Fermi level rises through the gap, the defect's charge seems to go from +1 to 0, then −1. (+1/0) isn't settled, and came out 0.02 eV above the valence-band top and 1.71 eV below the conduction-band bottom. (0/−1) lies 0.46 eV above the valence-band top and 1.27 eV below the conduction-band bottom.", "Counting from the valence-band top, the study from r²SCAN's energies, in the same gap, has (+1/−1) at 0.29 eV. Not all of that study's levels are settled.", "At a charge of −1, it has 1 V at 1.74 Å and 3 Cu at 2.02 Å, where Se had 1 V at 2.35 Å and 3 Cu at 2.39 Å, and lies 0.6 Å off the site. At a charge of 0, with one unpaired electron and 47% of the atoms' spin on two Cu, two Se, two V and one N, it has 1 V at 1.75 Å and 3 Cu at 2.00 Å, where Se had 1 V at 2.35 Å and 3 Cu at 2.39 Å, and lies 0.6 Å off the site. At a charge of +1, with two unpaired electrons, it has 1 V at 1.75 Å and 3 Cu at 1.99 Å, where Se had 1 V at 2.35 Å and 3 Cu at 2.39 Å, and lies 0.6 Å off the site.", "At a charge of 0, HSE06 leaves a force of 1.4 eV/Å, net of any in the perfect cell, on an atom, so that state might gain up to some tenths of an eV by relaxing. At a charge of +1 and 0 a carrier has a wide orbital, which in so small a cell gains up to 0.13 eV too much by exchange with itself, so it may be bound that much less."]}, "run_times": {"this_property": ["Our DFT code, r²SCAN single point (8 atoms, 54 k-points): 7 s on 4 vCPUs (AMD EPYC).", "Our DFT code, HSE06 single point with band energies (8 atoms, 5×5×5 k-mesh, bands at 4 k-points): 63 s on 16 vCPUs (AMD EPYC).", "Our DFT code, r²SCAN single point with band energies (8 atoms, 108 k-points, bands at 4 k-points): 13 s on 4 vCPUs (Intel Xeon).", "Our DFT code, r²SCAN DFPT Γ-point phonons, permittivity and Born charges with their ground state (8 atoms, 128 k-points, further k-points of its own for the field's response): 59 s on 4 vCPUs (AMD EPYC 9R45).", "pydefect, finite-size charge corrections, 18 runs: 2 to 4 s each on 4 vCPUs, summing to 44 s.", "Its runs, timed or not, include those on the perfect crystal, and the semilocal search for the defect's structures."]}}